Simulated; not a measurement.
{"material": "amorphous Al₀.₆La₀.₄O₁.₅ on GaN", "family": "amorphous insulators on GaN and silicon carbide", "design": {"channel": "GaN", "host": "Al", "guest": "La", "share": 0.4, "nitrogen": 0}, "what": "one periodic stack of amorphous Al₀.₆La₀.₄O₁.₅ and GaN(0001), with two interfaces", "formula": "Al28Ga120La18H18N120O78", "method": "Quenched from the melt with the learned potential PET-MAD, and partly relaxed in r²SCAN with the channel's inner planes held. The barriers use this stack's line-up, HSE06 edges for the channel, and dielectric-dependent PBE0 edges for the vibrating glass. The channel is two mirrored halves, whose backs are capped with hydrogen and face each other across a gap.", "check_against_measurements": {"summary": "Barriers for holes were compared with 18 photoemission values from three groups, mostly of simple oxides on GaN. A change of insulator within one group's values was 0.63 eV off, against 1.03 eV for predicting no change, but among the metal oxides alone it was hardly better than predicting no change. Barriers for electrons failed the same check (1.6 eV off, no better than no change), and oxynitrides, the interface's own dipole and the other properties are unchecked.", "properties": {"barrier for holes": {"bar": "missed, with an error in a change of 0.63 eV, where 0.5 was allowed and predicting no change gives 1.03", "least_change_taken_as_resolved": "0.65 eV"}}, "failed": {"barrier for electrons": "an error in a change of 1.63 eV, against a bar of 0.50 and 1.60 for predicting no change"}}, "known_limit": "Against 12 measured cases on GaN and SiC, ten of this method's conduction edges were within about 0.8 eV, as often high as low. MgO's was about 3 eV too low, and that of an oxide of Al and Ti 1.5 eV too high. So a change in the barrier for electrons between insulators was no better than predicting none.", "caveats": ["By our own rule, a cell is partly crystallised if its cations' strongest Bragg peak is over half a perfect crystal's. Glassy ones have 0.15 to 0.4 of it, and some lie between.", "The hybrid's gaps of these glasses can miss those of real films by about 2 eV either way. Silica's is 9.9 eV against a measured 8.9 (Afanas'ev and Stesmans, 2000), and MgO's barriers on GaN are 2.3 eV for holes and 0.1 for electrons, against a measured 1.2 and 2.8 (Supardan and colleagues, 2019)."], "against_photoemission": "This very pair wasn't compared. In the check's Al₂O₃ on GaN, the insulator's conduction edge over the channel's valence edge is 0.13 eV above the median of 3 series of measurements (whose values span 0.8 eV), and the barrier for holes is within 0.1 eV of the median of 2 series of measurements (whose values span 0.8 eV). In the check's Al₀.₆₄Ti₀.₃₆O₁.₆₈ on GaN, the insulator's conduction edge over the channel's valence edge is 1.55 eV above one group's measured value, and the barrier for holes is 0.66 eV above one group's measured value. This design may miss by another amount.", "quench_ps": 13.8, "partly_crystallised": false, "strongest_bragg_peak_of_the_cations": 0.206, "barriers_ev": {"electrons": 2.383, "holes": 0.789}, "r2scan_gap_at_one_k_point_ev": 1.841, "largest_force_left_ev_angstrom": 0.128, "structure_from_learned_potential": {"lattice_angstrom": [[9.567, 5.524, 0.0], [-9.567, 5.524, 0.0], [0.0, 0.0, 46.814]], "sites_fractional": [["Ga", 0.0059, 0.4965, 0.5995], ["Ga", 0.173, 0.833, 0.5982], ["Ga", 0.9975, 0.9973, 0.5977], ["Ga", 0.1679, 0.3305, 0.6001], ["Ga", 0.3364, 0.6677, 0.5984], ["Ga", 0.3326, 0.1639, 0.5969], ["Ga", 0.5, 0.4985, 0.5999], ["Ga", 0.6675, 0.8317, 0.5968], ["Ga", 0.5052, 0.0036, 0.5974], ["Ga", 0.6694, 0.3364, 0.5985], ["Ga", 0.8413, 0.6633, 0.6008], ["Ga", 0.8346, 0.162, 0.6005], ["N", 0.1687, 0.6652, 0.5849], ["N", 0.3346, 0.9995, 0.5846], ["N", 0.1658, 0.1636, 0.585], ["N", 0.3339, 0.4985, 0.5862], ["N", 0.5024, 0.8347, 0.5843], ["N", 0.5004, 0.3322, 0.5854], ["N", 0.6716, 0.6617, 0.5867], ["N", 0.8345, 0.9992, 0.5843], ["N", 0.6726, 0.1709, 0.5861], ["N", 0.8383, 0.4982, 0.5858], ["N", 0.0031, 0.8316, 0.5867], ["N", 0.0007, 0.3286, 0.5862], ["Ga", 0.1667, 0.666, 0.5435], ["Ga", 0.3333, 0.9997, 0.5431], ["Ga", 0.1663, 0.1666, 0.5434], ["Ga", 0.3332, 0.4996, 0.5441], ["Ga", 0.5001, 0.8333, 0.5431], ["Ga", 0.5003, 0.3336, 0.5436], ["Ga", 0.6676, 0.6654, 0.5442], ["Ga", 0.8335, 0.0006, 0.5432], ["Ga", 0.6682, 0.1676, 0.5439], ["Ga", 0.8344, 0.5, 0.5439], ["Ga", 0.0001, 0.8328, 0.544], ["Ga", 0.9999, 0.3325, 0.5443], ["N", 0.0, 0.5, 0.5302], ["N", 0.1667, 0.8333, 0.5302], ["N", 0.0, 0.0, 0.5302], ["N", 0.1667, 0.3333, 0.5302], ["N", 0.3333, 0.6667, 0.5302], ["N", 0.3333, 0.1667, 0.5302], ["N", 0.5, 0.5, 0.5302], ["N", 0.6667, 0.8333, 0.5302], ["N", 0.5, 0.0, 0.5302], ["N", 0.6667, 0.3333, 0.5302], ["N", 0.8333, 0.6667, 0.5302], ["N", 0.8333, 0.1667, 0.5302], ["Ga", 0.0, 0.5, 0.4884], ["Ga", 0.1667, 0.8333, 0.4884], ["Ga", 0.0, 0.0, 0.4884], ["Ga", 0.1667, 0.3333, 0.4884], ["Ga", 0.3333, 0.6667, 0.4884], ["Ga", 0.3333, 0.1667, 0.4884], ["Ga", 0.5, 0.5, 0.4884], ["Ga", 0.6667, 0.8333, 0.4884], ["Ga", 0.5, 0.0, 0.4884], ["Ga", 0.6667, 0.3333, 0.4884], ["Ga", 0.8333, 0.6667, 0.4884], ["Ga", 0.8333, 0.1667, 0.4884], ["N", 0.1667, 0.6667, 0.4747], ["N", 0.3333, 1.0, 0.4747], ["N", 0.1667, 0.1667, 0.4747], ["N", 0.3333, 0.5, 0.4747], ["N", 0.5, 0.8333, 0.4747], ["N", 0.5, 0.3333, 0.4747], ["N", 0.6667, 0.6667, 0.4747], ["N", 0.8333, 1.0, 0.4747], ["N", 0.6667, 0.1667, 0.4747], ["N", 0.8333, 0.5, 0.4747], ["N", 0.0, 0.8333, 0.4747], ["N", 1.0, 0.3333, 0.4747], ["Ga", 0.1667, 0.6667, 0.4329], ["Ga", 0.3333, 1.0, 0.4329], ["Ga", 0.1667, 0.1667, 0.4329], ["Ga", 0.3333, 0.5, 0.4329], ["Ga", 0.5, 0.8333, 0.4329], ["Ga", 0.5, 0.3333, 0.4329], ["Ga", 0.6667, 0.6667, 0.4329], ["Ga", 0.8333, 1.0, 0.4329], ["Ga", 0.6667, 0.1667, 0.4329], ["Ga", 0.8333, 0.5, 0.4329], ["Ga", 0.0, 0.8333, 0.4329], ["Ga", 1.0, 0.3333, 0.4329], ["N", 0.0, 0.5, 0.4192], ["N", 0.1667, 0.8333, 0.4192], ["N", 0.0, 0.0, 0.4192], ["N", 0.1667, 0.3333, 0.4192], ["N", 0.3333, 0.6667, 0.4192], ["N", 0.3333, 0.1667, 0.4192], ["N", 0.5, 0.5, 0.4192], ["N", 0.6667, 0.8333, 0.4192], ["N", 0.5, 0.0, 0.4192], ["N", 0.6667, 0.3333, 0.4192], ["N", 0.8333, 0.6667, 0.4192], ["N", 0.8333, 0.1667, 0.4192], ["Ga", 0.0, 0.5, 0.3774], ["Ga", 0.1667, 0.8333, 0.3774], ["Ga", 0.0, 0.0, 0.3774], ["Ga", 0.1667, 0.3333, 0.3774], ["Ga", 0.3333, 0.6667, 0.3774], ["Ga", 0.3333, 0.1667, 0.3774], ["Ga", 0.5, 0.5, 0.3774], ["Ga", 0.6667, 0.8333, 0.3774], ["Ga", 0.5, 0.0, 0.3774], ["Ga", 0.6667, 0.3333, 0.3774], ["Ga", 0.8333, 0.6667, 0.3774], ["Ga", 0.8333, 0.1667, 0.3774], ["N", 0.1667, 0.6667, 0.3638], ["N", 0.3333, 1.0, 0.3638], ["N", 0.1667, 0.1667, 0.3638], ["N", 0.3333, 0.5, 0.3638], ["N", 0.5, 0.8333, 0.3638], ["N", 0.5, 0.3333, 0.3638], ["N", 0.6667, 0.6667, 0.3638], ["N", 0.8333, 1.0, 0.3638], ["N", 0.6667, 0.1667, 0.3638], ["N", 0.8333, 0.5, 0.3638], ["N", 0.0, 0.8333, 0.3638], ["N", 1.0, 0.3333, 0.3638], ["H", 0.3333, 1.0, 0.342], ["H", 0.1667, 0.1667, 0.342], ["H", 0.3333, 0.5, 0.342], ["H", 0.5, 0.8333, 0.342], ["H", 0.6667, 0.6667, 0.342], ["H", 0.6667, 0.1667, 0.342], ["H", 0.8333, 0.5, 0.342], ["H", 0.0, 0.8333, 0.342], ["H", 1.0, 0.3333, 0.342], ["Ga", 0.9966, 0.5001, 0.998], ["Ga", 0.1605, 0.8446, 0.001], ["Ga", 0.9851, 0.9928, 0.9975], ["Ga", 0.1599, 0.3287, 0.9984], ["Ga", 0.3262, 0.6631, 0.9985], ["Ga", 0.3319, 0.1663, 0.0002], ["Ga", 0.4939, 0.4994, 0.0081], ["Ga", 0.6575, 0.8284, 0.0007], ["Ga", 0.4961, 0.0016, 0.0013], ["Ga", 0.6639, 0.3337, 0.0001], ["Ga", 0.8305, 0.6648, 0.0008], ["Ga", 0.8284, 0.1682, 0.9988], ["N", 0.161, 0.6708, 0.0115], ["N", 0.3316, 0.0023, 0.0154], ["N", 0.1576, 0.1591, 0.0117], ["N", 0.3247, 0.4956, 0.0141], ["N", 0.4925, 0.8304, 0.0134], ["N", 0.4982, 0.334, 0.0143], ["N", 0.6629, 0.6645, 0.0148], ["N", 0.8252, 0.9998, 0.0127], ["N", 0.6642, 0.1676, 0.0138], ["N", 0.8316, 0.4996, 0.0136], ["N", 0.9903, 0.8347, 0.0146], ["N", 0.9961, 0.3335, 0.0128], ["Ga", 0.1656, 0.6672, 0.0544], ["Ga", 0.3332, 0.0001, 0.0562], ["Ga", 0.1649, 0.165, 0.0545], ["Ga", 0.3301, 0.4994, 0.0563], ["Ga", 0.4987, 0.8328, 0.0553], ["Ga", 0.5001, 0.3316, 0.0565], ["Ga", 0.6683, 0.668, 0.0567], ["Ga", 0.8333, 0.0008, 0.055], ["Ga", 0.667, 0.1667, 0.0555], ["Ga", 0.8339, 0.5, 0.0553], ["Ga", 0.9992, 0.8344, 0.0558], ["Ga", 0.9993, 0.3335, 0.0548], ["N", 0.0, 0.5, 0.0692], ["N", 0.1667, 0.8333, 0.0692], ["N", 0.0, 0.0, 0.0692], ["N", 0.1667, 0.3333, 0.0692], ["N", 0.3333, 0.6667, 0.0692], ["N", 0.3333, 0.1667, 0.0692], ["N", 0.5, 0.5, 0.0692], ["N", 0.6667, 0.8333, 0.0692], ["N", 0.5, 0.0, 0.0692], ["N", 0.6667, 0.3333, 0.0692], ["N", 0.8333, 0.6667, 0.0692], ["N", 0.8333, 0.1667, 0.0692], ["Ga", 0.0, 0.5, 0.111], ["Ga", 0.1667, 0.8333, 0.111], ["Ga", 0.0, 0.0, 0.111], ["Ga", 0.1667, 0.3333, 0.111], ["Ga", 0.3333, 0.6667, 0.111], ["Ga", 0.3333, 0.1667, 0.111], ["Ga", 0.5, 0.5, 0.111], ["Ga", 0.6667, 0.8333, 0.111], ["Ga", 0.5, 0.0, 0.111], ["Ga", 0.6667, 0.3333, 0.111], ["Ga", 0.8333, 0.6667, 0.111], ["Ga", 0.8333, 0.1667, 0.111], ["N", 0.1667, 0.6667, 0.1246], ["N", 0.3333, 1.0, 0.1246], ["N", 0.1667, 0.1667, 0.1246], ["N", 0.3333, 0.5, 0.1246], ["N", 0.5, 0.8333, 0.1246], ["N", 0.5, 0.3333, 0.1246], ["N", 0.6667, 0.6667, 0.1246], ["N", 0.8333, 1.0, 0.1246], ["N", 0.6667, 0.1667, 0.1246], ["N", 0.8333, 0.5, 0.1246], ["N", 0.0, 0.8333, 0.1246], ["N", 1.0, 0.3333, 0.1246], ["Ga", 0.1667, 0.6667, 0.1664], ["Ga", 0.3333, 1.0, 0.1664], ["Ga", 0.1667, 0.1667, 0.1664], ["Ga", 0.3333, 0.5, 0.1664], ["Ga", 0.5, 0.8333, 0.1664], ["Ga", 0.5, 0.3333, 0.1664], ["Ga", 0.6667, 0.6667, 0.1664], ["Ga", 0.8333, 1.0, 0.1664], ["Ga", 0.6667, 0.1667, 0.1664], ["Ga", 0.8333, 0.5, 0.1664], ["Ga", 0.0, 0.8333, 0.1664], ["Ga", 1.0, 0.3333, 0.1664], ["N", 0.0, 0.5, 0.1801], ["N", 0.1667, 0.8333, 0.1801], ["N", 0.0, 0.0, 0.1801], ["N", 0.1667, 0.3333, 0.1801], ["N", 0.3333, 0.6667, 0.1801], ["N", 0.3333, 0.1667, 0.1801], ["N", 0.5, 0.5, 0.1801], ["N", 0.6667, 0.8333, 0.1801], ["N", 0.5, 0.0, 0.1801], ["N", 0.6667, 0.3333, 0.1801], ["N", 0.8333, 0.6667, 0.1801], ["N", 0.8333, 0.1667, 0.1801], ["Ga", 0.0, 0.5, 0.2219], ["Ga", 0.1667, 0.8333, 0.2219], ["Ga", 0.0, 0.0, 0.2219], ["Ga", 0.1667, 0.3333, 0.2219], ["Ga", 0.3333, 0.6667, 0.2219], ["Ga", 0.3333, 0.1667, 0.2219], ["Ga", 0.5, 0.5, 0.2219], ["Ga", 0.6667, 0.8333, 0.2219], ["Ga", 0.5, 0.0, 0.2219], ["Ga", 0.6667, 0.3333, 0.2219], ["Ga", 0.8333, 0.6667, 0.2219], ["Ga", 0.8333, 0.1667, 0.2219], ["N", 0.1667, 0.6667, 0.2356], ["N", 0.3333, 1.0, 0.2356], ["N", 0.1667, 0.1667, 0.2356], ["N", 0.3333, 0.5, 0.2356], ["N", 0.5, 0.8333, 0.2356], ["N", 0.5, 0.3333, 0.2356], ["N", 0.6667, 0.6667, 0.2356], ["N", 0.8333, 1.0, 0.2356], ["N", 0.6667, 0.1667, 0.2356], ["N", 0.8333, 0.5, 0.2356], ["N", 0.0, 0.8333, 0.2356], ["N", 1.0, 0.3333, 0.2356], ["H", 0.3333, 1.0, 0.2574], ["H", 0.1667, 0.1667, 0.2574], ["H", 0.3333, 0.5, 0.2574], ["H", 0.5, 0.8333, 0.2574], ["H", 0.6667, 0.6667, 0.2574], ["H", 0.6667, 0.1667, 0.2574], ["H", 0.8333, 0.5, 0.2574], ["H", 0.0, 0.8333, 0.2574], ["H", 1.0, 0.3333, 0.2574], ["La", 0.4847, 0.8299, 0.9331], ["La", 0.5982, 0.6557, 0.8735], ["O", 0.0739, 0.6692, 0.6898], ["O", 0.4336, 0.444, 0.8524], ["Al", 0.3291, 0.9939, 0.948], ["La", 0.3797, 0.3991, 0.8041], ["O", 0.8229, 0.6053, 0.7909], ["O", 0.0211, 0.236, 0.7933], ["O", 0.9126, 0.2338, 0.8498], ["O", 0.033, 0.5056, 0.6386], ["O", 0.1855, 0.1736, 0.8756], ["Al", 0.8121, 0.6245, 0.8274], ["O", 0.5822, 0.0888, 0.7258], ["Al", 0.0609, 0.1135, 0.7792], ["Al", 0.8411, 0.2017, 0.8074], ["O", 0.9802, 0.8503, 0.714], ["O", 0.6503, 0.3584, 0.6387], ["O", 0.6846, 0.3441, 0.9611], ["La", 0.6776, 0.0426, 0.8628], ["O", 0.8285, 0.4167, 0.6855], ["Al", 0.8511, 0.076, 0.9327], ["O", 0.9844, 0.4852, 0.9578], ["O", 0.7567, 0.7455, 0.8335], ["O", 0.3717, 0.376, 0.9117], ["O", 0.3236, 0.1758, 0.6374], ["Al", 0.159, 0.1469, 0.6515], ["O", 0.7246, 0.6909, 0.9128], ["La", 0.1851, 0.4821, 0.9252], ["Al", 0.0523, 0.6626, 0.6534], ["Al", 0.3688, 0.7485, 0.8674], ["Al", 0.8081, 0.4535, 0.7763], ["O", 0.9941, 0.0072, 0.6382], ["O", 0.8947, 0.5394, 0.7433], ["O", 0.3517, 0.0877, 0.9147], ["O", 0.6849, 0.838, 0.6351], ["O", 0.0368, 0.9179, 0.9071], ["O", 0.0722, 0.5785, 0.8981], ["Al", 0.6062, 0.1526, 0.7617], ["Al", 0.8539, 0.9236, 0.8233], ["Al", 0.0821, 0.9886, 0.8736], ["O", 0.4465, 0.2236, 0.816], ["O", 0.9164, 0.9789, 0.9546], ["O", 0.4369, 0.9198, 0.8811], ["Al", 0.3032, 0.3575, 0.8774], ["La", 0.1657, 0.1381, 0.9337], ["Al", 0.1049, 0.0321, 0.7178], ["O", 0.2249, 0.9955, 0.7349], ["O", 0.6459, 0.7948, 0.9624], ["O", 0.2431, 0.7182, 0.8413], ["O", 0.5104, 0.5164, 0.7655], ["La", 0.7705, 0.0069, 0.7361], ["O", 0.9053, 0.3995, 0.7971], ["O", 0.8279, 0.1348, 0.6399], ["O", 0.709, 0.4609, 0.8444], ["La", 0.0199, 0.7918, 0.7644], ["La", 0.6357, 0.1482, 0.6782], ["O", 0.3609, 0.6984, 0.637], ["O", 0.6426, 0.3265, 0.7636], ["Al", 0.5358, 0.6624, 0.7452], ["O", 0.3275, 0.6326, 0.9606], ["O", 0.159, 0.9214, 0.9652], ["O", 0.5171, 0.7906, 0.8454], ["O", 0.2062, 0.9057, 0.805], ["La", 0.0226, 0.325, 0.6757], ["La", 0.55, 0.3202, 0.9203], ["O", 0.5204, 0.1948, 0.8717], ["Al", 0.9647, 0.5247, 0.711], ["La", 0.9376, 0.4522, 0.8637], ["La", 0.5797, 0.4334, 0.7263], ["Al", 0.1538, 0.8095, 0.8369], ["O", 0.0587, 0.4386, 0.7181], ["O", 0.3068, 0.5595, 0.7927], ["O", 0.3696, 0.1801, 0.9619], ["O", 0.8285, 0.1428, 0.6951], ["O", 0.4428, 0.0308, 0.7761], ["O", 0.46, 0.5699, 0.7128], ["Al", 0.8271, 0.3406, 0.9445], ["La", 0.3448, 0.8787, 0.7289], ["O", 0.1932, 0.8181, 0.6385], ["La", 0.4059, 0.7926, 0.799], ["O", 0.2695, 0.8277, 0.9302], ["O", 0.8863, 0.6418, 0.64], ["O", 0.9846, 0.1807, 0.9084], ["O", 0.1517, 0.3094, 0.96], ["Al", 0.5902, 0.2776, 0.8386], ["O", 0.9545, 0.009, 0.8548], ["O", 0.848, 0.6925, 0.9624], ["O", 0.7204, 0.5982, 0.687], ["O", 0.9573, 0.9427, 0.7932], ["O", 0.4373, 0.8653, 0.6839], ["O", 0.8244, 0.1837, 0.9576], ["O", 0.4838, 0.0073, 0.9624], ["O", 0.1618, 0.3877, 0.8735], ["Al", 0.8252, 0.9778, 0.6533], ["O", 0.4899, 0.4807, 0.6398], ["O", 0.7176, 0.7438, 0.7364], ["O", 0.7603, 0.009, 0.8175], ["O", 0.0199, 0.0901, 0.7422], ["O", 0.6874, 0.201, 0.8269], ["O", 0.2391, 0.1674, 0.7832], ["Al", 0.7655, 0.5024, 0.6631], ["O", 0.7558, 0.1471, 0.7714], ["La", 0.5179, 0.679, 0.6702], ["Al", 0.0293, 0.2035, 0.8709], ["Al", 0.3311, 0.08, 0.7944], ["La", 0.1032, 0.4643, 0.768], ["O", 0.5091, 0.2913, 0.6864], ["Al", 0.8085, 0.7652, 0.7043], ["La", 0.0334, 0.7227, 0.928], ["O", 0.9789, 0.6891, 0.8422], ["O", 0.7846, 0.3419, 0.9084], ["O", 0.1908, 0.7144, 0.763], ["O", 0.1608, 0.2996, 0.639], ["O", 0.7104, 0.9701, 0.9104], ["O", 0.2103, 0.9473, 0.862], ["Al", 0.782, 0.7872, 0.9446], ["Al", 0.3641, 0.8501, 0.6504], ["O", 0.4901, 0.0113, 0.6361], ["Al", 0.3725, 0.034, 0.8812], ["Al", 0.477, 0.3227, 0.6519], ["O", 0.3901, 0.6538, 0.8949], ["O", 0.7704, 0.8803, 0.6856], ["O", 0.1396, 0.1408, 0.6878], ["O", 0.5127, 0.8047, 0.753]]}, "structure_after_r2scan": {"lattice_angstrom": [[9.567, 5.524, 0.0], [-9.567, 5.524, 0.0], [0.0, 0.0, 46.814]], "sites_fractional": [["Ga", 0.0064, 0.4967, 0.5989], ["Ga", 0.173, 0.8329, 0.5983], ["Ga", 0.995, 0.9972, 0.5993], ["Ga", 0.1686, 0.3296, 0.5999], ["Ga", 0.3362, 0.6669, 0.5985], ["Ga", 0.3319, 0.1626, 0.5967], ["Ga", 0.5004, 0.4975, 0.6005], ["Ga", 0.6685, 0.836, 0.5985], ["Ga", 0.5044, 0.0028, 0.5973], ["Ga", 0.67, 0.3353, 0.5986], ["Ga", 0.8403, 0.662, 0.6018], ["Ga", 0.8343, 0.1635, 0.5998], ["N", 0.1694, 0.6658, 0.5846], ["N", 0.3341, 0.9989, 0.5844], ["N", 0.1645, 0.1616, 0.5851], ["N", 0.3351, 0.4982, 0.5863], ["N", 0.5025, 0.8343, 0.5843], ["N", 0.5008, 0.3319, 0.5855], ["N", 0.6717, 0.6642, 0.5879], ["N", 0.8347, 0.9995, 0.5843], ["N", 0.671, 0.1703, 0.5855], ["N", 0.8381, 0.4985, 0.5858], ["N", 0.002, 0.8315, 0.5874], ["N", 0.0027, 0.3295, 0.5858], ["Ga", 0.1671, 0.6664, 0.5435], ["Ga", 0.3332, 0.9995, 0.5431], ["Ga", 0.1656, 0.1661, 0.5437], ["Ga", 0.3334, 0.4996, 0.5443], ["Ga", 0.5003, 0.8333, 0.5434], ["Ga", 0.5004, 0.3337, 0.5437], ["Ga", 0.6677, 0.6662, 0.5449], ["Ga", 0.8336, 0.0004, 0.5435], ["Ga", 0.6678, 0.1675, 0.5438], ["Ga", 0.8342, 0.5002, 0.5441], ["Ga", 0.9999, 0.833, 0.5446], ["Ga", 0.0003, 0.3326, 0.5442], ["N", 0.0, 0.5, 0.5302], ["N", 0.1667, 0.8333, 0.5302], ["N", 0.0, 0.0, 0.5302], ["N", 0.1667, 0.3333, 0.5302], ["N", 0.3333, 0.6667, 0.5302], ["N", 0.3333, 0.1667, 0.5302], ["N", 0.5, 0.5, 0.5302], ["N", 0.6667, 0.8333, 0.5302], ["N", 0.5, 0.0, 0.5302], ["N", 0.6667, 0.3333, 0.5302], ["N", 0.8333, 0.6667, 0.5302], ["N", 0.8333, 0.1667, 0.5302], ["Ga", 0.0, 0.5, 0.4884], ["Ga", 0.1667, 0.8333, 0.4884], ["Ga", 0.0, 0.0, 0.4884], ["Ga", 0.1667, 0.3333, 0.4884], ["Ga", 0.3333, 0.6667, 0.4884], ["Ga", 0.3333, 0.1667, 0.4884], ["Ga", 0.5, 0.5, 0.4884], ["Ga", 0.6667, 0.8333, 0.4884], ["Ga", 0.5, 0.0, 0.4884], ["Ga", 0.6667, 0.3333, 0.4884], ["Ga", 0.8333, 0.6667, 0.4884], ["Ga", 0.8333, 0.1667, 0.4884], ["N", 0.1667, 0.6667, 0.4747], ["N", 0.3333, 1.0, 0.4747], ["N", 0.1667, 0.1667, 0.4747], ["N", 0.3333, 0.5, 0.4747], ["N", 0.5, 0.8333, 0.4747], ["N", 0.5, 0.3333, 0.4747], ["N", 0.6667, 0.6667, 0.4747], ["N", 0.8333, 1.0, 0.4747], ["N", 0.6667, 0.1667, 0.4747], ["N", 0.8333, 0.5, 0.4747], ["N", 0.0, 0.8333, 0.4747], ["N", 1.0, 0.3333, 0.4747], ["Ga", 0.1667, 0.6667, 0.4329], ["Ga", 0.3333, 1.0, 0.4329], ["Ga", 0.1667, 0.1667, 0.4329], ["Ga", 0.3333, 0.5, 0.4329], ["Ga", 0.5, 0.8333, 0.4329], ["Ga", 0.5, 0.3333, 0.4329], ["Ga", 0.6667, 0.6667, 0.4329], ["Ga", 0.8333, 1.0, 0.4329], ["Ga", 0.6667, 0.1667, 0.4329], ["Ga", 0.8333, 0.5, 0.4329], ["Ga", 0.0, 0.8333, 0.4329], ["Ga", 1.0, 0.3333, 0.4329], ["N", 0.0, 0.5, 0.4192], ["N", 0.1667, 0.8333, 0.4192], ["N", 0.0, 0.0, 0.4192], ["N", 0.1667, 0.3333, 0.4192], ["N", 0.3333, 0.6667, 0.4192], ["N", 0.3333, 0.1667, 0.4192], ["N", 0.5, 0.5, 0.4192], ["N", 0.6667, 0.8333, 0.4192], ["N", 0.5, 0.0, 0.4192], ["N", 0.6667, 0.3333, 0.4192], ["N", 0.8333, 0.6667, 0.4192], ["N", 0.8333, 0.1667, 0.4192], ["Ga", 0.0, 0.5, 0.3774], ["Ga", 0.1667, 0.8333, 0.3774], ["Ga", 0.0, 0.0, 0.3774], ["Ga", 0.1667, 0.3333, 0.3774], ["Ga", 0.3333, 0.6667, 0.3774], ["Ga", 0.3333, 0.1667, 0.3774], ["Ga", 0.5, 0.5, 0.3774], ["Ga", 0.6667, 0.8333, 0.3774], ["Ga", 0.5, 0.0, 0.3774], ["Ga", 0.6667, 0.3333, 0.3774], ["Ga", 0.8333, 0.6667, 0.3774], ["Ga", 0.8333, 0.1667, 0.3774], ["N", 0.1667, 0.6667, 0.3638], ["N", 0.3333, 1.0, 0.3638], ["N", 0.1667, 0.1667, 0.3638], ["N", 0.3333, 0.5, 0.3638], ["N", 0.5, 0.8333, 0.3638], ["N", 0.5, 0.3333, 0.3638], ["N", 0.6667, 0.6667, 0.3638], ["N", 0.8333, 1.0, 0.3638], ["N", 0.6667, 0.1667, 0.3638], ["N", 0.8333, 0.5, 0.3638], ["N", 0.0, 0.8333, 0.3638], ["N", 1.0, 0.3333, 0.3638], ["H", 0.3333, 1.0, 0.342], ["H", 0.1667, 0.1667, 0.342], ["H", 0.3333, 0.5, 0.342], ["H", 0.5, 0.8333, 0.342], ["H", 0.6667, 0.6667, 0.342], ["H", 0.6667, 0.1667, 0.342], ["H", 0.8333, 0.5, 0.342], ["H", 0.0, 0.8333, 0.342], ["H", 1.0, 0.3333, 0.342], ["Ga", 0.9993, 0.5015, 0.998], ["Ga", 0.1641, 0.8465, 0.0007], ["Ga", 0.9898, 0.9952, 0.9969], ["Ga", 0.1627, 0.3315, 0.9987], ["Ga", 0.3306, 0.6667, 0.9985], ["Ga", 0.3347, 0.1673, 0.0004], ["Ga", 0.4969, 0.5016, 0.0074], ["Ga", 0.6615, 0.8303, 0.0004], ["Ga", 0.4991, 0.0035, 0.0016], ["Ga", 0.6668, 0.3358, 0.0002], ["Ga", 0.8348, 0.6676, 0.0009], ["Ga", 0.8318, 0.1691, 0.9988], ["N", 0.1643, 0.6725, 0.0117], ["N", 0.3346, 0.0037, 0.0157], ["N", 0.1609, 0.1616, 0.0119], ["N", 0.3282, 0.4984, 0.0142], ["N", 0.4971, 0.8328, 0.0137], ["N", 0.5008, 0.3361, 0.0144], ["N", 0.666, 0.6663, 0.0148], ["N", 0.8293, 0.0012, 0.0127], ["N", 0.6679, 0.1696, 0.0139], ["N", 0.8348, 0.502, 0.0138], ["N", 0.9948, 0.8377, 0.0147], ["N", 0.9984, 0.335, 0.0131], ["Ga", 0.1658, 0.6674, 0.0542], ["Ga", 0.3334, 0.0001, 0.0561], ["Ga", 0.1649, 0.165, 0.0542], ["Ga", 0.3305, 0.4996, 0.056], ["Ga", 0.4993, 0.8331, 0.0551], ["Ga", 0.5003, 0.332, 0.0562], ["Ga", 0.6685, 0.6682, 0.0564], ["Ga", 0.8338, 0.001, 0.0547], ["Ga", 0.6674, 0.1669, 0.0553], ["Ga", 0.8344, 0.5005, 0.0551], ["Ga", 0.9997, 0.8349, 0.0556], ["Ga", 0.9994, 0.3337, 0.0547], ["N", 0.0, 0.5, 0.0692], ["N", 0.1667, 0.8333, 0.0692], ["N", 0.0, 0.0, 0.0692], ["N", 0.1667, 0.3333, 0.0692], ["N", 0.3333, 0.6667, 0.0692], ["N", 0.3333, 0.1667, 0.0692], ["N", 0.5, 0.5, 0.0692], ["N", 0.6667, 0.8333, 0.0692], ["N", 0.5, 0.0, 0.0692], ["N", 0.6667, 0.3333, 0.0692], ["N", 0.8333, 0.6667, 0.0692], ["N", 0.8333, 0.1667, 0.0692], ["Ga", 0.0, 0.5, 0.111], ["Ga", 0.1667, 0.8333, 0.111], ["Ga", 0.0, 0.0, 0.111], ["Ga", 0.1667, 0.3333, 0.111], ["Ga", 0.3333, 0.6667, 0.111], ["Ga", 0.3333, 0.1667, 0.111], ["Ga", 0.5, 0.5, 0.111], ["Ga", 0.6667, 0.8333, 0.111], ["Ga", 0.5, 0.0, 0.111], ["Ga", 0.6667, 0.3333, 0.111], ["Ga", 0.8333, 0.6667, 0.111], ["Ga", 0.8333, 0.1667, 0.111], ["N", 0.1667, 0.6667, 0.1246], ["N", 0.3333, 1.0, 0.1246], ["N", 0.1667, 0.1667, 0.1246], ["N", 0.3333, 0.5, 0.1246], ["N", 0.5, 0.8333, 0.1246], ["N", 0.5, 0.3333, 0.1246], ["N", 0.6667, 0.6667, 0.1246], ["N", 0.8333, 1.0, 0.1246], ["N", 0.6667, 0.1667, 0.1246], ["N", 0.8333, 0.5, 0.1246], ["N", 0.0, 0.8333, 0.1246], ["N", 1.0, 0.3333, 0.1246], ["Ga", 0.1667, 0.6667, 0.1664], ["Ga", 0.3333, 1.0, 0.1664], ["Ga", 0.1667, 0.1667, 0.1664], ["Ga", 0.3333, 0.5, 0.1664], ["Ga", 0.5, 0.8333, 0.1664], ["Ga", 0.5, 0.3333, 0.1664], ["Ga", 0.6667, 0.6667, 0.1664], ["Ga", 0.8333, 1.0, 0.1664], ["Ga", 0.6667, 0.1667, 0.1664], ["Ga", 0.8333, 0.5, 0.1664], ["Ga", 0.0, 0.8333, 0.1664], ["Ga", 1.0, 0.3333, 0.1664], ["N", 0.0, 0.5, 0.1801], ["N", 0.1667, 0.8333, 0.1801], ["N", 0.0, 0.0, 0.1801], ["N", 0.1667, 0.3333, 0.1801], ["N", 0.3333, 0.6667, 0.1801], ["N", 0.3333, 0.1667, 0.1801], ["N", 0.5, 0.5, 0.1801], ["N", 0.6667, 0.8333, 0.1801], ["N", 0.5, 0.0, 0.1801], ["N", 0.6667, 0.3333, 0.1801], ["N", 0.8333, 0.6667, 0.1801], ["N", 0.8333, 0.1667, 0.1801], ["Ga", 0.0, 0.5, 0.2219], ["Ga", 0.1667, 0.8333, 0.2219], ["Ga", 0.0, 0.0, 0.2219], ["Ga", 0.1667, 0.3333, 0.2219], ["Ga", 0.3333, 0.6667, 0.2219], ["Ga", 0.3333, 0.1667, 0.2219], ["Ga", 0.5, 0.5, 0.2219], ["Ga", 0.6667, 0.8333, 0.2219], ["Ga", 0.5, 0.0, 0.2219], ["Ga", 0.6667, 0.3333, 0.2219], ["Ga", 0.8333, 0.6667, 0.2219], ["Ga", 0.8333, 0.1667, 0.2219], ["N", 0.1667, 0.6667, 0.2356], ["N", 0.3333, 1.0, 0.2356], ["N", 0.1667, 0.1667, 0.2356], ["N", 0.3333, 0.5, 0.2356], ["N", 0.5, 0.8333, 0.2356], ["N", 0.5, 0.3333, 0.2356], ["N", 0.6667, 0.6667, 0.2356], ["N", 0.8333, 1.0, 0.2356], ["N", 0.6667, 0.1667, 0.2356], ["N", 0.8333, 0.5, 0.2356], ["N", 0.0, 0.8333, 0.2356], ["N", 1.0, 0.3333, 0.2356], ["H", 0.3333, 1.0, 0.2574], ["H", 0.1667, 0.1667, 0.2574], ["H", 0.3333, 0.5, 0.2574], ["H", 0.5, 0.8333, 0.2574], ["H", 0.6667, 0.6667, 0.2574], ["H", 0.6667, 0.1667, 0.2574], ["H", 0.8333, 0.5, 0.2574], ["H", 0.0, 0.8333, 0.2574], ["H", 1.0, 0.3333, 0.2574], ["La", 0.4936, 0.8389, 0.9325], ["La", 0.6219, 0.68, 0.8736], ["O", 0.0763, 0.6643, 0.689], ["O", 0.454, 0.4618, 0.8542], ["Al", 0.3337, 0.9976, 0.9472], ["La", 0.3734, 0.4, 0.807], ["O", 0.8362, 0.6105, 0.7897], ["O", 0.0496, 0.2481, 0.7932], ["O", 0.9326, 0.2494, 0.8482], ["O", 0.0347, 0.507, 0.6376], ["O", 0.2024, 0.1929, 0.8753], ["Al", 0.8285, 0.6347, 0.8261], ["O", 0.6109, 0.0922, 0.7242], ["Al", 0.0807, 0.1196, 0.7788], ["Al", 0.8605, 0.2094, 0.8067], ["O", 0.982, 0.8469, 0.7144], ["O", 0.6528, 0.3521, 0.6388], ["O", 0.6889, 0.3482, 0.9617], ["La", 0.6959, 0.0657, 0.8628], ["O", 0.8366, 0.4057, 0.6849], ["Al", 0.8627, 0.0846, 0.9319], ["O", 0.9869, 0.4852, 0.9582], ["O", 0.7744, 0.7563, 0.8333], ["O", 0.3757, 0.3867, 0.9135], ["O", 0.3238, 0.1718, 0.637], ["Al", 0.1616, 0.1456, 0.6519], ["O", 0.7489, 0.7006, 0.9125], ["La", 0.1907, 0.4922, 0.9255], ["Al", 0.0514, 0.6615, 0.653], ["Al", 0.3883, 0.7648, 0.8674], ["Al", 0.8277, 0.462, 0.7751], ["O", 0.9912, 0.0121, 0.6397], ["O", 0.9312, 0.5472, 0.7444], ["O", 0.3686, 0.0998, 0.9144], ["O", 0.6828, 0.8585, 0.6367], ["O", 0.0559, 0.9354, 0.9066], ["O", 0.0654, 0.5746, 0.8983], ["Al", 0.6356, 0.1631, 0.7595], ["Al", 0.8733, 0.9352, 0.8235], ["Al", 0.1015, 0.0074, 0.8733], ["O", 0.47, 0.2433, 0.8146], ["O", 0.9255, 0.9868, 0.9545], ["O", 0.4539, 0.9339, 0.8817], ["Al", 0.3196, 0.3779, 0.8785], ["La", 0.1816, 0.1541, 0.9333], ["Al", 0.1108, 0.0267, 0.7171], ["O", 0.2335, 0.9931, 0.7339], ["O", 0.6524, 0.7983, 0.9621], ["O", 0.2502, 0.7247, 0.8438], ["O", 0.5023, 0.5098, 0.7666], ["La", 0.782, 0.9973, 0.7358], ["O", 0.9261, 0.4088, 0.7966], ["O", 0.8275, 0.1477, 0.6386], ["O", 0.7364, 0.4727, 0.8436], ["La", 0.0386, 0.7964, 0.7646], ["La", 0.6389, 0.1399, 0.676], ["O", 0.3595, 0.6948, 0.6371], ["O", 0.6683, 0.3361, 0.7599], ["Al", 0.5468, 0.6621, 0.7465], ["O", 0.3362, 0.6422, 0.9607], ["O", 0.164, 0.9212, 0.9651], ["O", 0.5333, 0.8092, 0.845], ["O", 0.2458, 0.9214, 0.8048], ["La", 0.0216, 0.3249, 0.6724], ["La", 0.5686, 0.3326, 0.9185], ["O", 0.5371, 0.2054, 0.8699], ["Al", 0.9732, 0.5197, 0.7103], ["La", 0.0013, 0.4881, 0.8555], ["La", 0.5447, 0.4044, 0.7274], ["Al", 0.1766, 0.8303, 0.8364], ["O", 0.0658, 0.43, 0.7156], ["O", 0.3087, 0.5671, 0.7958], ["O", 0.3716, 0.1793, 0.9624], ["O", 0.8374, 0.1042, 0.6886], ["O", 0.469, 0.0497, 0.7735], ["O", 0.4693, 0.5742, 0.7136], ["Al", 0.8287, 0.3394, 0.945], ["La", 0.3654, 0.888, 0.7293], ["O", 0.1929, 0.8169, 0.6384], ["La", 0.4177, 0.8017, 0.7991], ["O", 0.2737, 0.8327, 0.9286], ["O", 0.8812, 0.6357, 0.6411], ["O", 0.9965, 0.1949, 0.908], ["O", 0.1555, 0.3171, 0.9604], ["Al", 0.6138, 0.2929, 0.8372], ["O", 0.9707, 0.0235, 0.8552], ["O", 0.8563, 0.7019, 0.9629], ["O", 0.7208, 0.576, 0.6909], ["O", 0.9828, 0.952, 0.7946], ["O", 0.443, 0.8662, 0.6833], ["O", 0.8287, 0.1837, 0.9581], ["O", 0.4838, 0.0049, 0.963], ["O", 0.1757, 0.4044, 0.8725], ["Al", 0.8239, 0.9868, 0.6582], ["O", 0.4945, 0.476, 0.6403], ["O", 0.7282, 0.7404, 0.7393], ["O", 0.7816, 0.0216, 0.8172], ["O", 0.0309, 0.0868, 0.7425], ["O", 0.7021, 0.2084, 0.8245], ["O", 0.2598, 0.1744, 0.7818], ["Al", 0.7657, 0.4914, 0.6645], ["O", 0.7835, 0.156, 0.7697], ["La", 0.5233, 0.6779, 0.6701], ["Al", 0.0436, 0.2169, 0.8705], ["Al", 0.3598, 0.0969, 0.7933], ["La", 0.1193, 0.4706, 0.766], ["O", 0.51, 0.2776, 0.6854], ["Al", 0.8076, 0.7472, 0.7064], ["La", 0.0356, 0.7309, 0.9263], ["O", 0.0013, 0.7102, 0.8385], ["O", 0.7737, 0.3248, 0.91], ["O", 0.2144, 0.7243, 0.7623], ["O", 0.1679, 0.3005, 0.6388], ["O", 0.7234, 0.9707, 0.91], ["O", 0.2293, 0.9669, 0.8613], ["Al", 0.792, 0.7967, 0.9443], ["Al", 0.3635, 0.8464, 0.6504], ["O", 0.4855, 0.0089, 0.6358], ["Al", 0.3902, 0.0485, 0.8807], ["Al", 0.4791, 0.3153, 0.6515], ["O", 0.4038, 0.6652, 0.8946], ["O", 0.7594, 0.8484, 0.6857], ["O", 0.1543, 0.1412, 0.6881], ["O", 0.5286, 0.8079, 0.754]]}, "definitions": "The barrier for holes is the channel's valence edge less the insulator's, and that for electrons is the insulator's conduction edge less the channel's. By our own rule, the glass's valence edge passes over one filled level for every 20 anions, which in oxides usually puts it 0.2 to 0.7 eV under the highest, and with nitrogen can put it further. Its conduction edge passes over up to as many empty levels that are spread over fewer than ten atoms.", "run_times": ["r²SCAN and HSE06 on the channel's crystal (4 atoms): 11 s on 16 vCPUs (Intel Xeon).", "melt, quench and vibrations of the glass with PET-MAD, 6 runs (105 atoms): 1,071 to 1,302 s each on 4 vCPUs (Intel Xeon).", "r²SCAN relaxation of the glass in the DFT code, 6 runs (105 atoms): 210 to 512 s each on 16 vCPUs (AMD EPYC, Intel Xeon).", "levels of the glass in the DFT code, once with HSE06 and twice with dielectric-dependent PBE0, 6 runs (105 atoms): 208 to 375 s each on 16 vCPUs (AMD EPYC).", "melt and quench of the insulator on the channel with PET-MAD, 10 runs (292 atoms): 674 to 2,848 s each on 16 vCPUs (AMD EPYC, Intel Xeon).", "r²SCAN relaxation of the stack in the DFT code, 10 runs (382 atoms): 507 to 1,416 s each on 16 vCPUs (AMD EPYC, Intel Xeon)."]}